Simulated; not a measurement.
{"material": "amorphous SiO₂/largely crystalline HfO₂ with an oxide layer of 75% Sn and 25% Ga", "family": "dipole layers between amorphous silica and largely crystalline hafnia", "design": {"dopant": "Sn", "codopant": "Ga", "share": 25}, "added_cations_1e14_per_cm2": {"Ga": 1.81, "Sn": 5.44}, "method": "Learned potentials made this structure. NEP89 quenched the two films, and PET-MAD relaxed them, and then, with every mass set to 25 u, melted the middle of the stack at 5000 K, held it at 3200 K for 4.5 ps, cooled it to 1400 K in 9 ps and then to 100 K, and relaxed it. r²SCAN at 500 eV (PAW, Γ point, dipole correction) then relaxed it for up to 12 steps, towards 0.12 eV/Å. Atoms tagged 0 stayed where the potentials put them, and those tagged 2 moved as one body. The undoped stacks' and crystalline oxides' values were calculated beforehand in the DFT code, with the same PAW files. A threshold shift is the vacuum step of a blank, which is the same stack with a layer of HfO₂, less this stack's.", "check_against_measurements": "This method missed its check: for six elements, differences between mean shifts were 0.32 V off, where 0.25 was allowed and predicting no change gives 0.44. That supports a large change's direction, and not its size. The other quantities are unchecked. No measured shift was compared for Ga. No measured shift was compared for Sn.", "limits": "There is no silicon channel, gate metal or fixed charge, and the layer was put at the interface by hand. The potentials have no explicit long-range electrostatics. PET-MAD's energies favour large dipoles more than r²SCAN's do, so it probably exaggerates differences between layers. The slab's free faces can set its gap. The melt's height is fixed by an assumed volume for each oxide, which the added thickness mostly repeats.", "note": "This is one small glass. Its step scatters from glass to glass by 0.6 to 1.2 V, depending on the layer, so only the mean of many is a prediction. A state's shares are as the DFT code divides it among the atoms, and another division would give other shares.", "zero_of_the_shifts": "The blank only adds HfO₂ to HfO₂, which should shift nothing, yet its vacuum step lies 0.26 ± 0.05 V from that of the stack with no layer, for an unknown cause. So the zero of these shifts is unsure by about that much, and those from the blank were mostly more negative than the measured ones.", "threshold_shift_of_all_cells_V": {"mean": 0.114, "standard_error": 0.069, "cells": 120, "mean_from_the_stack_with_no_layer": 0.375}, "r2SCAN": {"vacuum_step_hafnia_less_silica_eV": -2.167, "slab_gap_eV": 2.663, "highest_filled_state_shares": {"O": 0.95, "Si": 0.01, "Hf": 0.03, "Ga": 0.0, "Sn": 0.01}, "lowest_empty_state_shares": {"O": 0.53, "Si": 0.0, "Hf": 0.11, "Ga": 0.01, "Sn": 0.34}, "threshold_shift_V": 0.343, "largest_force_left_eV_per_angstrom": 0.483, "dopants": {"Ga": {"effective_coordination_number": 4.29, "oxygen_bond_angstrom": 1.911, "share_of_its_oxygens_on_Si": 0.12, "share_of_its_oxygens_on_Hf": 0.75}, "Sn": {"effective_coordination_number": 4.82, "oxygen_bond_angstrom": 2.033, "share_of_its_oxygens_on_Si": 0.41, "share_of_its_oxygens_on_Hf": 0.52}}, "Si_O_Si_bridges": 41, "oxygens_on_one_Si": 14, "O_O_bonds": 0}, "structure_from_the_learned_potentials": {"cell_angstrom": [10.5, 10.5, 29.0], "elements": "O Si O O O O O O Si Si O O O Si O O O Si O O Si O O O Si Si O Si Si Si Si O O O O O O Si Si O Si O Si O O O O O Si Si O O O Si O O O Si O O Si O Si O O Si Si O O O O O Hf O O O Hf O O O O O O O O O Hf O Hf O O O O O O O Hf O O O O O Hf O Hf O O O Hf O Hf Hf Hf O O O Hf O Hf Hf O O O Hf Hf O Hf O Hf O O Hf O O O Hf O Hf Hf Hf O Hf O O O O O O Ga O Sn O O Sn Ga O O O O O Sn O O O Sn Sn Sn", "tags": "11000011000111110101000110110001100010001001010111000100100101010110100021211122221122221212212211122111121222221212111121122122212211111212211111111111111111111111111", "positions_angstrom": [[9.408, 4.729, 9.881], [0.785, 1.201, 9.314], [7.84, 9.416, 5.659], [8.157, 5.403, 7.449], [1.144, 0.239, 5.906], [3.814, 4.537, 5.647], [6.158, 8.662, 10.142], [6.63, 0.798, 9.719], [5.002, 1.686, 6.182], [2.759, 5.348, 6.609], [5.724, 2.92, 5.436], [3.974, 5.926, 20.177], [1.443, 8.776, 18.428], [2.663, 8.541, 17.308], [6.425, 2.042, 12.672], [5.625, 4.465, 12.287], [7.448, 3.324, 8.957], [1.95, 6.372, 11.97], [1.737, 1.59, 8.028], [4.134, 10.176, 9.419], [8.158, 5.497, 5.821], [0.932, 2.723, 5.708], [3.029, 6.828, 6.028], [5.272, 5.718, 9.994], [9.096, 9.354, 11.796], [9.995, 9.21, 8.712], [9.561, 8.791, 10.273], [10.466, 3.939, 10.869], [6.322, 9.556, 6.225], [4.019, 7.942, 6.643], [8.679, 4.283, 8.499], [3.783, 2.516, 12.448], [3.459, 5.791, 11.887], [1.177, 5.092, 6.508], [6.14, 9.698, 7.843], [0.122, 8.522, 5.663], [1.053, 1.468, 13.055], [4.744, 5.787, 8.505], [5.435, 4.437, 5.89], [9.903, 0.354, 8.761], [5.042, 5.786, 11.621], [5.652, 0.36, 5.565], [0.051, 3.935, 6.286], [0.991, 5.131, 11.375], [9.838, 3.474, 7.681], [5.24, 2.825, 10.307], [8.956, 8.503, 7.699], [1.547, 0.19, 10.356], [9.968, 1.646, 12.751], [6.209, 2.264, 9.137], [4.578, 7.365, 8.08], [5.369, 8.294, 5.812], [9.338, 4.465, 5.332], [6.027, 8.612, 11.759], [8.583, 6.984, 5.421], [2.973, 9.179, 6.553], [9.756, 3.152, 12.116], [1.333, 9.26, 6.51], [5.412, 1.902, 7.727], [0.571, 2.653, 10.036], [9.041, 8.372, 6.077], [9.124, 1.45, 14.16], [1.845, 1.586, 6.408], [7.49, 9.175, 12.188], [5.596, 4.886, 7.452], [5.292, 2.905, 11.955], [5.744, 9.983, 9.335], [3.397, 1.702, 5.999], [9.452, 0.459, 11.769], [3.217, 5.222, 8.192], [0.969, 8.95, 8.067], [6.674, 5.241, 5.192], [6.441, 7.762, 23.382], [0.712, 10.086, 15.225], [10.397, 6.023, 23.756], [9.838, 8.633, 13.051], [7.795, 6.084, 18.462], [9.354, 2.578, 19.942], [2.339, 9.52, 23.803], [5.144, 9.511, 23.752], [2.658, 4.264, 21.979], [10.438, 4.275, 21.792], [4.019, 9.521, 20.149], [6.529, 2.233, 19.95], [2.34, 6.014, 23.797], [7.913, 0.765, 21.991], [6.439, 0.763, 23.379], [7.585, 9.516, 23.808], [0.098, 7.766, 19.589], [10.444, 0.766, 21.795], [4.586, 9.368, 12.107], [10.389, 2.527, 23.746], [2.663, 0.764, 21.988], [9.183, 7.658, 18.201], [5.194, 7.756, 21.794], [7.916, 7.769, 21.998], [10.337, 8.344, 14.971], [1.617, 6.736, 13.514], [3.648, 9.706, 16.799], [5.187, 4.261, 21.786], [2.333, 2.519, 23.797], [9.156, 0.582, 18.094], [5.121, 0.773, 19.648], [6.535, 9.521, 19.844], [9.839, 0.729, 16.053], [10.446, 7.78, 21.803], [1.532, 3.159, 19.198], [7.91, 4.27, 21.986], [3.778, 6.014, 22.269], [7.58, 2.516, 23.797], [9.028, 6.019, 22.282], [1.19, 4.268, 23.375], [2.393, 2.826, 17.399], [5.193, 0.758, 21.791], [4.436, 4.515, 17.995], [5.142, 6.007, 23.747], [5.245, 7.842, 19.612], [0.781, 1.829, 16.968], [8.894, 4.729, 15.818], [7.877, 2.253, 18.412], [5.138, 2.514, 23.744], [6.622, 7.791, 18.049], [8.463, 2.526, 16.416], [1.196, 7.769, 23.386], [1.19, 0.768, 23.38], [1.272, 6.055, 19.477], [3.779, 9.515, 22.274], [7.585, 6.012, 23.806], [9.023, 2.52, 22.272], [6.421, 6.094, 19.929], [10.395, 9.527, 23.766], [3.774, 2.515, 22.268], [4.092, 2.558, 20.261], [1.435, 4.007, 14.654], [6.482, 0.652, 17.897], [0.022, 4.394, 19.572], [2.04, 4.877, 17.149], [6.436, 4.264, 23.374], [7.959, 9.365, 18.388], [9.032, 9.52, 22.286], [2.664, 7.767, 21.99], [5.453, 4.13, 19.75], [9.484, 4.703, 17.883], [9.242, 6.036, 20.17], [7.166, 5.551, 16.476], [1.857, 7.712, 16.09], [3.672, 7.448, 18.087], [4.094, 5.518, 15.218], [2.95, 5.767, 18.595], [5.839, 7.063, 12.201], [0.402, 0.9, 19.535], [3.949, 1.558, 18.026], [1.984, 7.773, 11.076], [2.461, 2.551, 13.863], [5.357, 4.749, 16.276], [3.212, 1.923, 15.566], [7.99, 4.034, 14.274], [5.715, 2.972, 15.893], [9.329, 9.393, 20.089], [8.943, 9.335, 16.118], [3.0, 9.457, 10.843], [7.108, 4.117, 18.56], [6.241, 0.504, 15.037], [10.126, 6.264, 15.396], [4.841, 0.863, 16.351], [2.109, 5.813, 15.286], [7.13, 2.269, 14.553]]}, "structure_after_r2SCAN": {"cell_angstrom": [10.5, 10.5, 29.0], "elements": "O Si O O O O O O Si Si O O O Si O O O Si O O Si O O O Si Si O Si Si Si Si O O O O O O Si Si O Si O Si O O O O O Si Si O O O Si O O O Si O O Si O Si O O Si Si O O O O O Hf O O O Hf O O O O O O O O O Hf O Hf O O O O O O O Hf O O O O O Hf O Hf O O O Hf O Hf Hf Hf O O O Hf O Hf Hf O O O Hf Hf O Hf O Hf O O Hf O O O Hf O Hf Hf Hf O Hf O O O O O O Ga O Sn O O Sn Ga O O O O O Sn O O O Sn Sn Sn", "tags": "11000011000111110101000110110001100010001001010111000100100101010110100021211122221122221212212211122111121222221212111121122122212211111212211111111111111111111111111", "positions_angstrom": [[9.4, 4.75, 9.876], [0.78, 1.206, 9.29], [7.84, 9.416, 5.659], [8.157, 5.403, 7.449], [1.144, 0.239, 5.906], [3.814, 4.537, 5.647], [6.102, 8.696, 10.134], [6.585, 0.839, 9.736], [5.002, 1.686, 6.182], [2.759, 5.348, 6.609], [5.724, 2.92, 5.436], [4.036, 5.995, 19.689], [1.534, 8.876, 18.066], [2.674, 8.544, 16.908], [6.294, 1.984, 12.385], [5.545, 4.482, 12.272], [7.448, 3.324, 8.957], [1.926, 6.431, 11.842], [1.737, 1.59, 8.028], [4.109, 10.223, 9.371], [8.158, 5.497, 5.821], [0.932, 2.723, 5.708], [3.029, 6.828, 6.028], [5.294, 5.751, 9.992], [9.044, 9.4, 11.675], [9.995, 9.21, 8.712], [9.513, 8.763, 10.226], [10.49, 3.957, 10.802], [6.322, 9.556, 6.225], [4.019, 7.942, 6.643], [8.679, 4.283, 8.499], [3.683, 2.58, 12.388], [3.447, 5.895, 11.845], [1.177, 5.092, 6.508], [6.14, 9.698, 7.843], [0.122, 8.522, 5.663], [1.058, 1.469, 13.127], [4.744, 5.787, 8.505], [5.435, 4.437, 5.89], [9.903, 0.354, 8.761], [5.033, 5.842, 11.598], [5.652, 0.36, 5.565], [0.051, 3.935, 6.286], [1.021, 5.142, 11.302], [9.838, 3.474, 7.681], [5.127, 2.917, 10.184], [8.956, 8.503, 7.699], [1.532, 0.236, 10.38], [10.024, 1.632, 12.615], [6.185, 2.294, 9.114], [4.578, 7.365, 8.08], [5.369, 8.294, 5.812], [9.338, 4.465, 5.332], [5.99, 8.657, 11.743], [8.583, 6.984, 5.421], [2.973, 9.179, 6.553], [9.818, 3.152, 12.062], [1.333, 9.26, 6.51], [5.412, 1.902, 7.727], [0.586, 2.671, 9.993], [9.041, 8.372, 6.077], [9.108, 1.328, 13.972], [1.845, 1.586, 6.408], [7.463, 9.257, 12.141], [5.596, 4.886, 7.452], [5.171, 2.963, 11.816], [5.72, 10.024, 9.312], [3.397, 1.702, 5.999], [9.484, 0.483, 11.612], [3.217, 5.222, 8.192], [0.969, 8.95, 8.067], [6.674, 5.241, 5.192], [6.444, 7.862, 22.876], [0.878, 9.987, 15.06], [10.4, 6.123, 23.25], [9.838, 8.659, 12.88], [7.806, 6.155, 17.933], [9.23, 2.647, 19.45], [2.342, 9.619, 23.297], [5.147, 9.611, 23.246], [2.66, 4.364, 21.473], [10.441, 4.375, 21.286], [4.081, 9.546, 19.647], [6.462, 2.334, 19.47], [2.342, 6.113, 23.291], [7.916, 0.865, 21.486], [6.442, 0.862, 22.873], [7.588, 9.616, 23.303], [0.152, 7.878, 19.157], [10.447, 0.866, 21.29], [4.53, 9.376, 12.09], [10.392, 2.626, 23.24], [2.666, 0.864, 21.482], [9.184, 7.779, 17.818], [5.197, 7.856, 21.288], [7.919, 7.869, 21.492], [10.444, 8.292, 14.679], [1.518, 6.802, 13.381], [3.643, 9.605, 16.201], [5.19, 4.361, 21.28], [2.336, 2.618, 23.292], [9.118, 0.69, 17.697], [5.307, 0.689, 19.205], [6.65, 9.539, 19.37], [10.055, 0.706, 15.783], [10.449, 7.88, 21.297], [1.306, 2.81, 19.256], [7.913, 4.37, 21.48], [3.78, 6.113, 21.763], [7.583, 2.615, 23.292], [9.031, 6.119, 21.776], [1.193, 4.368, 22.87], [2.652, 2.668, 17.69], [5.196, 0.858, 21.285], [4.38, 4.432, 17.556], [5.145, 6.107, 23.242], [5.278, 7.872, 19.126], [1.05, 1.32, 17.304], [8.835, 4.653, 15.348], [7.784, 2.326, 17.879], [5.141, 2.614, 23.239], [6.605, 7.863, 17.487], [8.735, 2.654, 16.091], [1.198, 7.869, 22.88], [1.193, 0.868, 22.874], [1.318, 6.196, 19.124], [3.782, 9.614, 21.768], [7.588, 6.112, 23.301], [9.026, 2.619, 21.766], [6.472, 6.181, 19.418], [10.398, 9.627, 23.261], [3.777, 2.615, 21.762], [3.929, 2.708, 19.608], [1.026, 3.974, 14.493], [6.575, 0.642, 17.4], [0.087, 4.545, 19.033], [1.826, 4.591, 17.224], [6.438, 4.363, 22.868], [7.924, 9.425, 17.731], [9.035, 9.619, 21.78], [2.667, 7.867, 21.485], [5.492, 4.212, 19.277], [9.477, 4.85, 17.421], [9.278, 6.072, 19.668], [7.068, 5.508, 15.977], [1.788, 7.571, 15.884], [3.708, 7.438, 17.629], [3.715, 5.03, 14.898], [2.953, 5.806, 18.203], [5.848, 7.1, 12.207], [0.091, 1.097, 19.129], [4.088, 1.254, 17.679], [1.945, 7.806, 10.939], [2.402, 2.735, 13.82], [5.268, 4.601, 15.829], [3.082, 2.041, 15.547], [7.921, 3.893, 13.858], [5.805, 2.826, 15.619], [9.655, 9.698, 19.588], [8.996, 9.459, 15.791], [2.984, 9.484, 10.769], [7.105, 4.198, 18.077], [6.192, 0.371, 14.65], [10.11, 6.254, 15.127], [4.758, 0.795, 15.882], [1.799, 5.692, 15.116], [7.13, 2.108, 14.16]]}, "run_times": ["melt and quench of 2 cells with the learned potential PET-MAD, 64 runs (167 atoms): 2,105 to 6,058 s each on 4 vCPUs (AMD EPYC, Intel Xeon).", "r²SCAN relaxation, 128 runs (167 atoms): 113 to 1,350 s each on 16 vCPUs (AMD EPYC, Intel Xeon).", "HSE06 single point, 4 runs (167 atoms): 551 to 1,048 s each on 16 vCPUs (Intel Xeon)."]}